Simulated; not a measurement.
{"material": "amorphous Y₀.₉Al₀.₁O₁.₅ on InGaAs₂", "family": "amorphous insulators on silicon, germanium and other cubic channels", "design": {"channel": "InGaAs2", "host": "Y", "guest": "Al", "share": 0.1, "nitrogen": 0}, "what": "one periodic stack of amorphous Y₀.₉Al₀.₁O₁.₅ and InGaAs₂(001), with two interfaces", "formula": "Al6Ga24In24Y50As40O96", "method": "A stack is periodic, with two abrupt interfaces on InGaAs₂(001), and has no native oxide, interlayer, hydrogen or fixed charge. Both of the channel's faces end in Ga and In. The insulator has just enough extra anions to take the electrons of the faces' cut bonds. The channel is an unstrained, ordered cell of eight atoms, and not a random alloy. The insulator was melted and quenched between the faces by the learned potential PET-MAD, with every mass set to 25 u, under restraints that keep the channel whole, its back bonds free of anions, the anions apart and the film unpolarised. Then r²SCAN relaxed it for up to about eight steps at one k-point, with the channel's inner planes held, and lined up the two sides by the potentials at their atoms. The insulator's edges are medians over 6 cells of the glass alone, which PET-MAD quenched and r²SCAN relaxed. They are from PBE0 with 1/ε∞ of exact exchange, in one snapshot of PET-MAD's zero-point and 300 K vibrations. The channel's edges are HSE06's at r²SCAN's lattice, with the valence edge raised as spin–orbit coupling raises r²SCAN's. The code is our DFT code, but for the channel's lattice and spin–orbit shift and the glass's ε∞, which are VASP's.", "check_against_measurements": {"summary": "This method failed its check, against internal photoemission from one group on 12 channels and photoemission from seven groups on silicon. Between channels, a change in the insulator's conduction edge over the channel's valence edge was 0.68 eV off (root mean square), where 0.5 was allowed and predicting no change gives 0.70. A change of insulator was 0.69 eV off for electrons, against 0.64, and 0.87 for holes, against 0.92. Without silica, both were about twice as far off as predicting no change. Against internal photoemission, the conduction edges of insulators other than silica lay 0.5 eV too low on silicon, on average, and 0.5 eV too high on germanium. Barriers for holes were 0.7 eV too high on average, and Al₂O₃'s and HfO₂'s on silicon 0.9 to 2.3 eV too high. Nine of the alloy channels weren't compared, SiGe among them. The channel's gap, which the barrier for electrons subtracts, is unchecked, as are the density, the permittivity and the bonds.", "properties": {}}, "caveats": ["The potential feels no long-range field, and it sets where the ions near the interface end up, and so the interface's dipole. Melting eight pairs again in r²SCAN moved their mean barriers by up to 0.7 eV, and the standard errors leave that out.", "A stack has a gap if r²SCAN gives it over 0.3 eV at its one k-point. The others are averaged in, and the mean is unsound if they are the majority.", "By our own rule, a cell is partly crystallised if its cations' strongest Bragg peak is over half a perfect crystal's. Glassy ones have 0.15 to 0.4 of it, and some lie between.", "The hybrid's gaps of these glasses can miss those of real films by about 2 eV either way. Silica's is 9.9 eV against a measured 8.9 (Afanas'ev and Stesmans, 2000)."], "this_stack": {"electron_barrier_ev": 2.88, "hole_barrier_ev": 2.444, "r2scan_gap_at_one_k_point_ev": 1.366}, "mean_of_all_stacks": {"electron_barrier_ev": 2.742, "hole_barrier_ev": 2.581, "percent_with_a_gap": 100.0}, "partly_crystallised": false, "strongest_bragg_peak_of_the_cations": 0.303, "mean_atom_of_the_channel_faces": {"bonds_to_insulator_anions": 2.062, "bonds_to_insulator_cations": 0.062, "bonds_along_the_face": 0.0, "share_with_under_four_bonds": 0.0}, "largest_force_left_ev_angstrom": 0.038, "quench_ps": 13.8, "structure_from_learned_potential": {"lattice_angstrom": [[11.782, 0.0, 0.0], [0.0, 11.782, 0.0], [0.0, 0.0, 32.815]], "sites_fractional": [["Ga", 0.9939, 0.9863, 0.4399], ["In", 0.2633, 0.2881, 0.4431], ["Ga", 0.9684, 0.605, 0.4713], ["In", 0.2415, 0.73, 0.4549], ["Ga", 0.4836, 0.0119, 0.4569], ["In", 0.7095, 0.1983, 0.447], ["Ga", 0.477, 0.4914, 0.4373], ["In", 0.7744, 0.7833, 0.453], ["As", 0.0945, 0.3865, 0.4076], ["As", 0.3835, 0.1319, 0.4061], ["As", 0.1274, 0.8684, 0.4033], ["As", 0.3722, 0.6302, 0.3991], ["As", 0.6122, 0.3623, 0.4037], ["As", 0.8815, 0.1258, 0.4021], ["As", 0.5984, 0.8718, 0.4122], ["As", 0.8812, 0.638, 0.4049], ["Ga", 0.0058, 0.2564, 0.3594], ["In", 0.2532, 0.004, 0.3592], ["Ga", 0.0038, 0.7509, 0.3584], ["In", 0.237, 0.4896, 0.3591], ["Ga", 0.4975, 0.246, 0.3572], ["In", 0.74, 0.9909, 0.3611], ["Ga", 0.5003, 0.7519, 0.3596], ["In", 0.7511, 0.4983, 0.3608], ["As", 0.1151, 0.125, 0.3141], ["As", 0.385, 0.375, 0.3141], ["As", 0.1151, 0.625, 0.3141], ["As", 0.385, 0.875, 0.3141], ["As", 0.6151, 0.125, 0.3141], ["As", 0.885, 0.375, 0.3141], ["As", 0.6151, 0.625, 0.3141], ["As", 0.885, 0.875, 0.3141], ["Ga", 0.0, 0.0, 0.2693], ["In", 0.25, 0.25, 0.2693], ["Ga", 0.0, 0.5, 0.2693], ["In", 0.25, 0.75, 0.2693], ["Ga", 0.5, 0.0, 0.2693], ["In", 0.75, 0.25, 0.2693], ["Ga", 0.5, 0.5, 0.2693], ["In", 0.75, 0.75, 0.2693], ["As", 0.1151, 0.375, 0.2244], ["As", 0.385, 0.125, 0.2244], ["As", 0.1151, 0.875, 0.2244], ["As", 0.385, 0.625, 0.2244], ["As", 0.6151, 0.375, 0.2244], ["As", 0.885, 0.125, 0.2244], ["As", 0.6151, 0.875, 0.2244], ["As", 0.885, 0.625, 0.2244], ["Ga", 0.0, 0.25, 0.1795], ["In", 0.25, 0.0, 0.1795], ["Ga", 0.0, 0.75, 0.1795], ["In", 0.25, 0.5, 0.1795], ["Ga", 0.5, 0.25, 0.1795], ["In", 0.75, 0.0, 0.1795], ["Ga", 0.5, 0.75, 0.1795], ["In", 0.75, 0.5, 0.1795], ["As", 0.1151, 0.125, 0.1346], ["As", 0.385, 0.375, 0.1346], ["As", 0.1151, 0.625, 0.1346], ["As", 0.385, 0.875, 0.1346], ["As", 0.6151, 0.125, 0.1346], ["As", 0.885, 0.375, 0.1346], ["As", 0.6151, 0.625, 0.1346], ["As", 0.885, 0.875, 0.1346], ["Ga", 0.0011, 0.9952, 0.0919], ["In", 0.2451, 0.2559, 0.0893], ["Ga", 0.0001, 0.4996, 0.0895], ["In", 0.2526, 0.7511, 0.0875], ["Ga", 0.4908, 0.009, 0.0907], ["In", 0.7452, 0.2525, 0.0901], ["Ga", 0.5027, 0.5017, 0.0897], ["In", 0.7569, 0.7424, 0.0894], ["As", 0.1145, 0.3847, 0.0428], ["As", 0.376, 0.1333, 0.0417], ["As", 0.1058, 0.8716, 0.0427], ["As", 0.4059, 0.6364, 0.0445], ["As", 0.6096, 0.3734, 0.0427], ["As", 0.8895, 0.1247, 0.051], ["As", 0.6207, 0.8852, 0.0529], ["As", 0.8824, 0.6106, 0.038], ["Ga", 0.9905, 0.2501, 0.0044], ["In", 0.2, 0.0426, 0.0047], ["Ga", 0.0276, 0.7147, 0.9969], ["In", 0.2715, 0.5065, 0.0041], ["Ga", 0.4722, 0.2774, 0.9954], ["In", 0.7614, 0.9929, 0.0093], ["Ga", 0.5261, 0.7777, 0.002], ["In", 0.768, 0.4498, 0.9933], ["Y", 0.7211, 0.2362, 0.9338], ["Al", 0.893, 0.2554, 0.8433], ["O", 0.972, 0.7463, 0.5869], ["O", 0.9153, 0.1472, 0.8062], ["O", 0.046, 0.5859, 0.858], ["O", 0.4716, 0.4694, 0.7691], ["O", 0.5453, 0.598, 0.673], ["Y", 0.7951, 0.7082, 0.9387], ["Y", 0.9091, 0.7759, 0.7502], ["O", 0.253, 0.4371, 0.5626], ["O", 0.9794, 0.49, 0.5076], ["O", 0.138, 0.3248, 0.7866], ["Y", 0.1158, 0.9663, 0.7063], ["O", 0.7506, 0.9549, 0.8137], ["O", 0.3161, 0.3128, 0.7285], ["Y", 0.4382, 0.625, 0.8074], ["Al", 0.5861, 0.8462, 0.6127], ["O", 0.7665, 0.1394, 0.5741], ["O", 0.8207, 0.8486, 0.8939], ["Y", 0.851, 0.7555, 0.6494], ["Y", 0.8885, 0.5846, 0.5619], ["Y", 0.219, 0.0703, 0.5233], ["O", 0.5169, 0.2373, 0.784], ["O", 0.7498, 0.457, 0.5601], ["O", 0.2985, 0.5633, 0.6866], ["Y", 0.8562, 0.031, 0.6175], ["Y", 0.897, 0.1073, 0.5174], ["O", 0.7395, 0.3667, 0.6372], ["O", 0.8787, 0.9193, 0.4725], ["O", 0.4257, 0.881, 0.9812], ["O", 0.178, 0.8887, 0.5471], ["Al", 0.8447, 0.9556, 0.9312], ["Y", 0.1304, 0.8366, 0.6102], ["Y", 0.4031, 0.304, 0.583], ["O", 0.9459, 0.9746, 0.7486], ["O", 0.2113, 0.2432, 0.5008], ["O", 0.528, 0.9442, 0.5768], ["O", 0.2583, 0.0716, 0.6755], ["Y", 0.6501, 0.6662, 0.7239], ["O", 0.4054, 0.8645, 0.9008], ["Y", 0.595, 0.1071, 0.5484], ["O", 0.2537, 0.8103, 0.7005], ["Y", 0.4015, 0.0313, 0.6335], ["O", 0.6134, 0.7184, 0.9604], ["O", 0.4973, 0.9887, 0.7585], ["Y", 0.0928, 0.41, 0.8458], ["Y", 0.3678, 0.1325, 0.7339], ["O", 0.4809, 0.0675, 0.8588], ["O", 0.5102, 0.2601, 0.5305], ["O", 0.6152, 0.0724, 0.4789], ["O", 0.4883, 0.7149, 0.7515], ["O", 0.9074, 0.4001, 0.8275], ["O", 0.7015, 0.4287, 0.9345], ["Y", 0.3836, 0.7177, 0.6523], ["Y", 0.1271, 0.3418, 0.7155], ["O", 0.1736, 0.6557, 0.9824], ["O", 0.9077, 0.3576, 0.7241], ["Y", 0.1642, 0.486, 0.6224], ["Y", 0.3829, 0.5336, 0.5211], ["O", 0.0703, 0.1621, 0.7207], ["O", 0.5492, 0.7563, 0.8395], ["O", 0.3851, 0.9865, 0.5011], ["Y", 0.3684, 0.8537, 0.7493], ["O", 0.8237, 0.5914, 0.7094], ["O", 0.2991, 0.1658, 0.8088], ["O", 0.9734, 0.0094, 0.9157], ["O", 0.8593, 0.6964, 0.5035], ["O", 0.7643, 0.2527, 0.5037], ["O", 0.2333, 0.9982, 0.7591], ["O", 0.7327, 0.8749, 0.6213], ["O", 0.0889, 0.6997, 0.4841], ["Y", 0.8529, 0.3057, 0.5866], ["O", 0.9825, 0.6953, 0.9428], ["O", 0.0053, 0.7889, 0.6892], ["Y", 0.1336, 0.6766, 0.8118], ["Y", 0.5168, 0.6971, 0.9009], ["Y", 0.8775, 0.4645, 0.6673], ["O", 0.5376, 0.1951, 0.9535], ["Y", 0.0993, 0.3661, 0.5304], ["O", 0.5154, 0.7177, 0.5978], ["O", 0.4985, 0.1084, 0.6875], ["O", 0.6926, 0.4305, 0.7955], ["O", 0.0972, 0.1676, 0.9766], ["Al", 0.3793, 0.1788, 0.854], ["O", 0.3015, 0.7764, 0.8054], ["O", 0.4841, 0.3802, 0.6383], ["O", 0.3189, 0.8659, 0.6128], ["O", 0.8628, 0.3018, 0.9772], ["O", 0.5123, 0.5305, 0.8688], ["O", 0.5161, 0.8769, 0.6614], ["O", 0.3519, 0.4296, 0.4659], ["Y", 0.1306, 0.1601, 0.6314], ["Y", 0.6149, 0.5211, 0.6141], ["O", 0.0396, 0.6259, 0.7581], ["O", 0.0593, 0.4962, 0.6788], ["O", 0.3793, 0.3882, 0.9726], ["Y", 0.137, 0.6116, 0.9134], ["O", 0.9829, 0.8032, 0.8128], ["O", 0.2711, 0.1332, 0.5855], ["O", 0.9276, 0.9754, 0.5595], ["Y", 0.4314, 0.0368, 0.9302], ["O", 0.8418, 0.8659, 0.9754], ["Y", 0.2861, 0.8036, 0.949], ["O", 0.9381, 0.2078, 0.6412], ["Y", 0.138, 0.6557, 0.6992], ["O", 0.7726, 0.6713, 0.783], ["Y", 0.609, 0.2438, 0.6592], ["O", 0.6025, 0.3527, 0.7146], ["O", 0.0285, 0.2422, 0.8686], ["O", 0.3448, 0.6296, 0.9235], ["O", 0.7472, 0.8185, 0.7085], ["O", 0.3053, 0.1426, 0.8986], ["O", 0.5048, 0.468, 0.5632], ["O", 0.7623, 0.259, 0.8707], ["O", 0.5126, 0.1653, 0.6062], ["O", 0.9939, 0.4473, 0.593], ["O", 0.134, 0.0077, 0.8505], ["Al", 0.8437, 0.0328, 0.7826], ["Y", 0.3313, 0.3591, 0.7944], ["Y", 0.7313, 0.777, 0.8354], ["Y", 0.6312, 0.3957, 0.5162], ["O", 0.7447, 0.0552, 0.948], ["Y", 0.6913, 0.4611, 0.8649], ["Y", 0.0134, 0.8728, 0.8715], ["O", 0.2382, 0.9841, 0.9466], ["O", 0.7956, 0.6012, 0.6234], ["O", 0.1941, 0.3212, 0.6504], ["O", 0.737, 0.0974, 0.7518], ["Y", 0.1196, 0.1241, 0.9095], ["Y", 0.3793, 0.8447, 0.5501], ["Y", 0.3719, 0.4408, 0.9056], ["Y", 0.2972, 0.9139, 0.8503], ["Y", 0.8818, 0.179, 0.7085], ["O", 0.0604, 0.0344, 0.4885], ["O", 0.1949, 0.6711, 0.6289], ["Y", 0.8601, 0.4922, 0.7708], ["O", 0.5491, 0.5361, 0.4839], ["O", 0.4026, 0.3235, 0.8567], ["O", 0.725, 0.6369, 0.8831], ["Y", 0.6375, 0.9806, 0.7037], ["O", 0.7436, 0.0985, 0.669], ["O", 0.2647, 0.529, 0.8178], ["O", 0.3394, 0.7079, 0.5079], ["Al", 0.5848, 0.3635, 0.7671], ["Y", 0.5968, 0.0773, 0.8035], ["O", 0.1883, 0.438, 0.9042], ["Y", 0.1155, 0.1283, 0.7941], ["O", 0.0028, 0.2229, 0.5526], ["Y", 0.4357, 0.449, 0.698], ["Y", 0.9978, 0.8407, 0.5231], ["O", 0.177, 0.7868, 0.8847], ["O", 0.0428, 0.9867, 0.6418]]}, "structure_after_r2scan": {"lattice_angstrom": [[11.782, 0.0, 0.0], [0.0, 11.782, 0.0], [0.0, 0.0, 32.815]], "sites_fractional": [["Ga", 0.9961, 0.9884, 0.4391], ["In", 0.2637, 0.2924, 0.4438], ["Ga", 0.9727, 0.6094, 0.4712], ["In", 0.2465, 0.7326, 0.4552], ["Ga", 0.4839, 0.0159, 0.4563], ["In", 0.7093, 0.1989, 0.4457], ["Ga", 0.4794, 0.4918, 0.4372], ["In", 0.7763, 0.7854, 0.4535], ["As", 0.0939, 0.386, 0.4068], ["As", 0.3833, 0.1361, 0.4058], ["As", 0.1292, 0.8688, 0.403], ["As", 0.3742, 0.6315, 0.399], ["As", 0.6119, 0.3623, 0.4027], ["As", 0.8823, 0.1276, 0.4014], ["As", 0.5992, 0.8714, 0.4121], ["As", 0.8823, 0.6407, 0.4049], ["Ga", 0.0058, 0.2561, 0.3591], ["In", 0.254, 0.0053, 0.3595], ["Ga", 0.0047, 0.7517, 0.3586], ["In", 0.238, 0.4908, 0.3597], ["Ga", 0.4976, 0.2468, 0.3568], ["In", 0.7412, 0.9913, 0.3616], ["Ga", 0.5008, 0.7522, 0.3594], ["In", 0.7523, 0.4994, 0.3614], ["As", 0.1151, 0.125, 0.3141], ["As", 0.385, 0.375, 0.3141], ["As", 0.1151, 0.625, 0.3141], ["As", 0.385, 0.875, 0.3141], ["As", 0.6151, 0.125, 0.3141], ["As", 0.885, 0.375, 0.3141], ["As", 0.6151, 0.625, 0.3141], ["As", 0.885, 0.875, 0.3141], ["Ga", 0.0, 0.0, 0.2693], ["In", 0.25, 0.25, 0.2693], ["Ga", 0.0, 0.5, 0.2693], ["In", 0.25, 0.75, 0.2693], ["Ga", 0.5, 0.0, 0.2693], ["In", 0.75, 0.25, 0.2693], ["Ga", 0.5, 0.5, 0.2693], ["In", 0.75, 0.75, 0.2693], ["As", 0.1151, 0.375, 0.2244], ["As", 0.385, 0.125, 0.2244], ["As", 0.1151, 0.875, 0.2244], ["As", 0.385, 0.625, 0.2244], ["As", 0.6151, 0.375, 0.2244], ["As", 0.885, 0.125, 0.2244], ["As", 0.6151, 0.875, 0.2244], ["As", 0.885, 0.625, 0.2244], ["Ga", 0.0, 0.25, 0.1795], ["In", 0.25, 0.0, 0.1795], ["Ga", 0.0, 0.75, 0.1795], ["In", 0.25, 0.5, 0.1795], ["Ga", 0.5, 0.25, 0.1795], ["In", 0.75, 0.0, 0.1795], ["Ga", 0.5, 0.75, 0.1795], ["In", 0.75, 0.5, 0.1795], ["As", 0.1151, 0.125, 0.1346], ["As", 0.385, 0.375, 0.1346], ["As", 0.1151, 0.625, 0.1346], ["As", 0.385, 0.875, 0.1346], ["As", 0.6151, 0.125, 0.1346], ["As", 0.885, 0.375, 0.1346], ["As", 0.6151, 0.625, 0.1346], ["As", 0.885, 0.875, 0.1346], ["Ga", 0.0015, 0.9947, 0.0916], ["In", 0.2463, 0.2552, 0.0889], ["Ga", 0.0008, 0.4981, 0.0889], ["In", 0.2534, 0.7502, 0.0875], ["Ga", 0.4912, 0.0082, 0.0907], ["In", 0.7466, 0.2513, 0.09], ["Ga", 0.5035, 0.5009, 0.0894], ["In", 0.7594, 0.7399, 0.0892], ["As", 0.1154, 0.3833, 0.0418], ["As", 0.378, 0.1312, 0.0418], ["As", 0.1058, 0.8702, 0.0428], ["As", 0.4072, 0.6364, 0.0441], ["As", 0.6102, 0.3708, 0.0425], ["As", 0.8919, 0.1253, 0.0502], ["As", 0.6223, 0.8842, 0.0535], ["As", 0.8824, 0.6078, 0.0374], ["Ga", 0.9932, 0.2477, 0.0021], ["In", 0.2017, 0.0412, 0.0049], ["Ga", 0.0293, 0.7132, 0.9969], ["In", 0.2726, 0.5052, 0.0037], ["Ga", 0.4735, 0.274, 0.9951], ["In", 0.763, 0.9913, 0.0095], ["Ga", 0.5306, 0.7757, 0.002], ["In", 0.7676, 0.4448, 0.9925], ["Y", 0.7214, 0.2326, 0.9321], ["Al", 0.9036, 0.253, 0.8426], ["O", 0.9784, 0.7503, 0.5856], ["O", 0.9232, 0.1449, 0.8052], ["O", 0.0541, 0.5793, 0.8582], ["O", 0.4796, 0.4688, 0.769], ["O", 0.5539, 0.5963, 0.6741], ["Y", 0.7965, 0.7072, 0.9397], ["Y", 0.915, 0.7718, 0.7507], ["O", 0.2635, 0.4379, 0.5637], ["O", 0.9911, 0.4954, 0.5076], ["O", 0.1506, 0.3167, 0.787], ["Y", 0.119, 0.9613, 0.7062], ["O", 0.7583, 0.9502, 0.812], ["O", 0.3247, 0.3106, 0.7282], ["Y", 0.4419, 0.6228, 0.8072], ["Al", 0.5935, 0.8454, 0.6118], ["O", 0.7723, 0.1453, 0.5733], ["O", 0.8205, 0.8473, 0.8943], ["Y", 0.8568, 0.7579, 0.6506], ["Y", 0.8967, 0.5866, 0.5624], ["Y", 0.2203, 0.0733, 0.5233], ["O", 0.5289, 0.2437, 0.7886], ["O", 0.7597, 0.4571, 0.5605], ["O", 0.3053, 0.5583, 0.683], ["Y", 0.8622, 0.0326, 0.6166], ["Y", 0.9014, 0.1149, 0.5164], ["O", 0.7483, 0.3687, 0.6385], ["O", 0.8815, 0.92, 0.4709], ["O", 0.4352, 0.8808, 0.9796], ["O", 0.1819, 0.8912, 0.5462], ["Al", 0.8458, 0.9544, 0.9314], ["Y", 0.1368, 0.8364, 0.6097], ["Y", 0.4115, 0.3045, 0.5831], ["O", 0.9553, 0.969, 0.7491], ["O", 0.2149, 0.2469, 0.5014], ["O", 0.5343, 0.942, 0.5752], ["O", 0.2647, 0.0662, 0.6753], ["Y", 0.6562, 0.6662, 0.7251], ["O", 0.4105, 0.8586, 0.8997], ["Y", 0.6016, 0.1071, 0.5483], ["O", 0.2647, 0.8068, 0.7009], ["Y", 0.409, 0.0299, 0.633], ["O", 0.6155, 0.7141, 0.9604], ["O", 0.5045, 0.99, 0.7581], ["Y", 0.1068, 0.4045, 0.8465], ["Y", 0.3696, 0.1282, 0.7325], ["O", 0.511, 0.0804, 0.8612], ["O", 0.5173, 0.2607, 0.5303], ["O", 0.6158, 0.0741, 0.4779], ["O", 0.4915, 0.7135, 0.7511], ["O", 0.9229, 0.3951, 0.8258], ["O", 0.6998, 0.4234, 0.9337], ["Y", 0.3915, 0.7189, 0.6527], ["Y", 0.1341, 0.3401, 0.7164], ["O", 0.1763, 0.657, 0.9827], ["O", 0.9162, 0.3586, 0.7239], ["Y", 0.1773, 0.4863, 0.6244], ["Y", 0.3907, 0.5345, 0.522], ["O", 0.076, 0.1604, 0.719], ["O", 0.5551, 0.7487, 0.8391], ["O", 0.3843, 0.9879, 0.4996], ["Y", 0.3738, 0.854, 0.7512], ["O", 0.8329, 0.5959, 0.7098], ["O", 0.3166, 0.1538, 0.8047], ["O", 0.9752, 0.0062, 0.9159], ["O", 0.8631, 0.6979, 0.5035], ["O", 0.768, 0.255, 0.501], ["O", 0.2348, 0.9934, 0.7583], ["O", 0.7399, 0.8753, 0.6203], ["O", 0.0911, 0.7074, 0.4821], ["Y", 0.8618, 0.3079, 0.5884], ["O", 0.9828, 0.6899, 0.9431], ["O", 0.0142, 0.7872, 0.6898], ["Y", 0.1393, 0.6725, 0.8124], ["Y", 0.5214, 0.6914, 0.9006], ["Y", 0.8864, 0.4687, 0.6681], ["O", 0.5353, 0.1944, 0.9521], ["Y", 0.1063, 0.3713, 0.5325], ["O", 0.5263, 0.7142, 0.5985], ["O", 0.5039, 0.1087, 0.6868], ["O", 0.7026, 0.432, 0.7957], ["O", 0.1018, 0.1658, 0.9749], ["Al", 0.3901, 0.1666, 0.8514], ["O", 0.3051, 0.7734, 0.806], ["O", 0.4928, 0.3799, 0.6384], ["O", 0.3258, 0.8642, 0.6119], ["O", 0.8657, 0.3005, 0.9749], ["O", 0.5157, 0.5225, 0.8683], ["O", 0.5234, 0.8785, 0.66], ["O", 0.3528, 0.4341, 0.4658], ["Y", 0.1381, 0.1574, 0.6333], ["Y", 0.6228, 0.5227, 0.6149], ["O", 0.0479, 0.6244, 0.7581], ["O", 0.0682, 0.4958, 0.6796], ["O", 0.3805, 0.3856, 0.973], ["Y", 0.1393, 0.609, 0.9143], ["O", 0.9829, 0.7932, 0.814], ["O", 0.2757, 0.1328, 0.5856], ["O", 0.929, 0.9807, 0.5578], ["Y", 0.4422, 0.0284, 0.9288], ["O", 0.8439, 0.8653, 0.9754], ["Y", 0.2926, 0.8008, 0.9499], ["O", 0.9455, 0.206, 0.6408], ["Y", 0.1471, 0.655, 0.6995], ["O", 0.7771, 0.6694, 0.7831], ["Y", 0.616, 0.2435, 0.6591], ["O", 0.6096, 0.3487, 0.7154], ["O", 0.0391, 0.2364, 0.8678], ["O", 0.3487, 0.6267, 0.9238], ["O", 0.7522, 0.8187, 0.7084], ["O", 0.3078, 0.0951, 0.8882], ["O", 0.5138, 0.4677, 0.5635], ["O", 0.7733, 0.2597, 0.8702], ["O", 0.5201, 0.1641, 0.6057], ["O", 0.0042, 0.4499, 0.593], ["O", 0.1258, 0.9996, 0.8485], ["Al", 0.8522, 0.0297, 0.782], ["Y", 0.3424, 0.3526, 0.7946], ["Y", 0.7359, 0.7744, 0.8354], ["Y", 0.6392, 0.3968, 0.5168], ["O", 0.7435, 0.0525, 0.9478], ["Y", 0.6963, 0.4597, 0.8651], ["Y", 0.0112, 0.8658, 0.872], ["O", 0.2428, 0.9806, 0.9479], ["O", 0.8046, 0.6037, 0.6237], ["O", 0.2002, 0.3191, 0.6516], ["O", 0.747, 0.0961, 0.751], ["Y", 0.1234, 0.114, 0.9083], ["Y", 0.3816, 0.8481, 0.5488], ["Y", 0.3757, 0.4381, 0.9068], ["Y", 0.2907, 0.9115, 0.8525], ["Y", 0.8873, 0.1805, 0.7082], ["O", 0.0628, 0.0383, 0.487], ["O", 0.1991, 0.6726, 0.6291], ["Y", 0.8695, 0.4912, 0.7716], ["O", 0.5541, 0.5337, 0.4835], ["O", 0.3795, 0.3111, 0.8602], ["O", 0.7282, 0.6345, 0.8837], ["Y", 0.6424, 0.9811, 0.7035], ["O", 0.7493, 0.0987, 0.6684], ["O", 0.2709, 0.524, 0.8174], ["O", 0.3448, 0.7083, 0.5077], ["Al", 0.5944, 0.3651, 0.7679], ["Y", 0.6077, 0.0792, 0.8031], ["O", 0.1922, 0.4363, 0.907], ["Y", 0.1223, 0.1231, 0.7937], ["O", 0.0067, 0.2276, 0.5516], ["Y", 0.4438, 0.4472, 0.6981], ["Y", 0.0007, 0.8446, 0.523], ["O", 0.1778, 0.7849, 0.8858], ["O", 0.0463, 0.984, 0.6412]]}, "definitions": "The barrier for holes is the channel's valence edge less the insulator's, and that for electrons is the insulator's conduction edge less the channel's. By our own rule, the glass's valence edge passes over one filled level for every 20 anions, which in oxides usually puts it 0.2 to 0.7 eV under the highest, and with nitrogen can put it further. Its conduction edge passes over up to as many empty levels that are spread over fewer than ten atoms.", "run_times": ["r²SCAN and HSE06 on the channel's crystal in our DFT code (8 atoms): 279 s on 16 vCPUs (AMD EPYC).", "melt, quench and vibrations of the glass with PET-MAD, 6 runs (100 atoms): 1,407 to 1,757 s each on 4 vCPUs (AMD EPYC).", "r²SCAN relaxation of the glass in our DFT code, 6 runs (100 atoms): 154 to 314 s each on 16 vCPUs (AMD EPYC).", "levels of the glass in our DFT code, once with HSE06 and twice with dielectric-dependent PBE0, 6 runs (100 atoms): 286 to 358 s each on 16 vCPUs (AMD EPYC, Intel Xeon).", "melt and quench of the insulator on the channel with PET-MAD, 10 runs (240 atoms): 413 to 1,044 s each on 16 vCPUs (Intel Xeon).", "r²SCAN relaxation of the stack in our DFT code, 10 runs (240 atoms): 258 to 469 s each on 16 vCPUs (AMD EPYC, Intel Xeon)."]}